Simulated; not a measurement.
{"property": "how strain changes a hop's barrier", "host": "zinc-blende ZnSe", "formula": "ZnSe", "defect": "an interstitial Al", "symbol": "Al_i", "method": "Plane-wave PAW DFT, in a supercell of 256 sites with one k-point away from Γ, Gaussian smearing of 0.01 eV and no symmetry, at 0 K and without vibrations, dispersion or spin–orbit coupling. The starts are the lowest form and the highest saddle of the lowest path for long-range travel that a search with elastic bands had found in r²SCAN, without strain and with an older build. r²SCAN relaxed the atoms to 0.005 eV/Å without strain, and to 0.01 at each strain of the series. The saddle, to twice those forces, came from a minimum-mode search that tested its curvature and order once but not its ends, and was mostly followed by relaxations across that mode and our own Newton steps along it. HSE06 and PBEsol each moved the atoms again, without strain. Each method has its own lattice and elastic constants, and its cutoff's middle is 450 eV in r²SCAN, 390 eV in HSE06 and 390 eV in PBEsol. Each relaxed cell was searched for lower electronic states. A strained one starts from the unstrained structure and magnetic order, so another form may come lower under strain. Dipoles come from the stress less the perfect supercell's, averaged over the defect's own symmetry. Charged formation energies have Kumagai and Oba's correction, with r²SCAN's static permittivity and its slope in the strain. Their dipoles take the band edge's own slope, in place of the program's estimated offset. A barrier is a plain difference of energies.", "known_error": "This kind missed its check against measurements. The main methods missed five measured migration volumes, all small, by 93% of their mean size on average. Only one was in a host with a gap, germanium, where r²SCAN has the right sign but over twice the size. No saddle's anisotropy was checked. A migration volume can depend on the supercell's size, mostly in oxides and Ge. In r²SCAN a larger supercell changed 13 of 77 migration volumes by over 10% and 0.5 Å³, with a median of 19% among those. Ten of them were among the 32 in oxides, and two among the five in Ge.", "definitions": "Strain and stress are positive in tension. The conventional cell's a lies along x and its b in the plane of x and y, and tensors are listed as xx, yy, zz, yz, xz and xy. The elastic dipole is minus the formation energy's slope in the strain, with the atoms' chemical potentials fixed. The relaxation volume is that energy's slope in the pressure, where 1 Å³ is 6.24 meV/GPa. It's the crystal's change of volume at a fixed number of sites. An atom's listed neighbours are only its nearest, and may leave out bonds that are over about a tenth longer. A charged defect's values depend on where its electrons go, and have the Fermi level tied to the valence band's top unless they name the conduction band. Where a strain splits either edge, dipoles and slopes take its mean. The barrier is the saddle's energy over the lowest form's, which needn't lie beside it, and leaves out the defect's formation. The migration dipole is the saddle's less the mean over the lowest form's orientations, and a positive migration volume means that pressure raises the barrier. Under biaxial strain the crystal is a film on the named plane with a free face, and under uniaxial stress a bar along the named direction with free sides, both by linear elasticity. Slopes are for the printed orientation under each equivalent plane or direction. The series takes at each sign the one that lowers the energy most, as if the defect could turn, and does so for the form and the saddle separately, so it gives the easiest copy of this hop, which needn't be enough for long-range travel. The barrier's slopes hold only while a strain splits the lowest form's orientations by less than kT.", "notes": ["In its lowest form the added Al has taken a site of Zn, and the atom between the sites is the Zn that it ousted.", "This charge needn't be the stable one at a given Fermi level.", "At a biaxial strain of +2% in r²SCAN, the saddle may have changed its form, as an atom moved 0.39 Å."], "host_crystal": {"space_group": "F-43m", "a_b_c_Å": {"r²SCAN": [5.667, 5.667, 5.667], "HSE06": [5.701, 5.701, 5.701], "PBEsol": [5.634, 5.634, 5.634]}, "volume_per_atom_Å3": {"r²SCAN": 22.74, "HSE06": 23.16, "PBEsol": 22.35}, "bulk_modulus_GPa": {"r²SCAN": 65, "HSE06": 62, "PBEsol": 65}, "elastic_constants_in_r²SCAN_GPa": {"C11": 90, "C12": 53, "C44": 41}, "band_gap_eV": {"r²SCAN": 1.88, "HSE06": 2.34, "PBEsol": 1.24}, "gap_under_pressure_meV_per_GPa": {"r²SCAN": 65.6, "HSE06": 72.1, "PBEsol": 60.9}}, "lowest_form": {"charge": 1, "net_spin_μB": 0, "structure_in_r²SCAN": {"point_group_within_0.04_Å": "3m", "in_words": "One Al has 1 Zn at 2.43 Å and 4 Se at 2.50 to 2.61 Å, and lies 0.44 Å from a site of Zn, which in the perfect crystal has 4 neighbours at a mean 2.45 Å. One Zn lies between the sites, with 1 Al at 2.43 Å, 3 Zn at 2.56 Å and 3 Se at 2.66 Å.", "nearest_atoms_Å": ["Al 0.70 0.70 0.70", "Zn -0.70 -0.70 -0.70", "Se -0.48 -0.48 2.56", "Se 2.56 -0.48 -0.48", "Se -0.48 2.56 -0.48", "Zn -1.94 -1.94 1.16", "Zn -1.94 1.16 -1.94", "Zn 1.16 -1.94 -1.94", "Se 2.21 2.21 2.21", "Se -0.47 -0.47 -3.34", "Se -0.47 -3.34 -0.47", "Se -3.34 -0.47 -0.47"]}, "Bader_charges_and_volumes_in_r²SCAN": "Al +2.14 e and 6.7 Å³; Zn -0.12 e and 16.8 Å³; the perfect host's Se -0.84 e and 30.9 Å³; the perfect host's Zn +0.84 e and 14.6 Å³", "elastic_dipole_eV": {"r²SCAN": [8.5, 8.5, 8.5, -1.5, -1.5, -1.5], "HSE06": [7.9, 7.9, 7.9, -1.7, -1.7, -1.7], "PBEsol": [8.5, 8.5, 8.5, -1.3, -1.3, -1.3]}, "relaxation_volume_Å3": {"r²SCAN": 20.7, "HSE06": 20.3, "PBEsol": 20.9}, "relaxation_volume_with_the_Fermi_level_at_the_conduction_band_Å3": {"r²SCAN": 31.3, "HSE06": 31.8, "PBEsol": 30.6}}, "saddle": {"charge": 1, "net_spin_μB": 0, "structure_in_r²SCAN": {"point_group_within_0.04_Å": "1", "in_words": "One Al lies between the sites, with 1 Se at 2.33 Å, 1 Zn at 2.37 Å, 1 Se at 2.61 Å and 1 Zn at 2.69 Å. One Se has 1 Al at 2.33 Å and 3 Zn at 2.48 to 2.58 Å, and lies 1.07 Å from a site of Se, which in the perfect crystal has 4 neighbours at a mean 2.45 Å. The host's other largest moves are Zn by 0.62 Å, Zn by 0.49 Å, Se by 0.41 Å and Se by 0.40 Å.", "nearest_atoms_Å": ["Se 0.11 1.03 0.52", "Al -0.11 -1.03 -0.52", "Zn -2.09 -1.38 -1.78", "Zn -1.98 1.99 1.46", "Zn 1.08 2.05 -1.55", "Zn 1.18 -0.90 1.84", "Se 2.15 -2.30 -0.14", "Se -0.54 -2.64 -3.28", "Se 2.58 0.57 2.99"]}, "Bader_charges_and_volumes_in_r²SCAN": "Al +1.40 e and 13.9 Å³; Se -1.16 e and 31.3 Å³", "elastic_dipole_eV": {"r²SCAN": [10.6, 12.7, 13.6, 6.3, 2.9, 5.3], "HSE06": [10.0, 11.9, 13.0, 6.0, 3.0, 5.1], "PBEsol": [9.9, 11.6, 12.5, 5.7, 2.9, 4.4]}, "relaxation_volume_Å3": {"r²SCAN": 30.1, "HSE06": 30.0, "PBEsol": 27.9}, "relaxation_volume_with_the_Fermi_level_at_the_conduction_band_Å3": {"r²SCAN": 40.7, "HSE06": 41.6, "PBEsol": 37.7}}, "hop": {"largest_moves_between_its_ends": "Al by (0.8, 1.8, -1.0) Å and Se by (0.6, 0.5, 0.6) Å", "barrier_eV": {"r²SCAN": 0.92, "HSE06": 0.71, "PBEsol": 0.92}, "migration_dipole_eV": {"r²SCAN": [2.1, 4.2, 5.1, 6.3, 2.9, 5.3], "HSE06": [2.1, 4.1, 5.1, 6.0, 3.0, 5.1], "PBEsol": [1.4, 3.1, 4.0, 5.7, 2.9, 4.4]}, "migration_volume_Å3": {"r²SCAN": 9.4, "HSE06": 9.7, "PBEsol": 7.0}, "slopes_of_the_barrier": {"meV_per_%_of_biaxial_strain": {"(0 0 1)": {"r²SCAN": -3, "HSE06": -3, "PBEsol": 2}, "(0 1 0)": {"r²SCAN": -23, "HSE06": -26, "PBEsol": -17}, "(1 0 0)": {"r²SCAN": -68, "HSE06": -67, "PBEsol": -54}}, "meV_per_%_of_strain_under_uniaxial_stress": {"[1 1 0]": {"r²SCAN": -54, "HSE06": -52, "PBEsol": -42}, "[1 -1 0]": {"r²SCAN": 51, "HSE06": 49, "PBEsol": 44}, "[1 0 -1]": {"r²SCAN": 17, "HSE06": 17, "PBEsol": 20}, "[0 1 1]": {"r²SCAN": -96, "HSE06": -93, "PBEsol": -83}, "[0 1 -1]": {"r²SCAN": 27, "HSE06": 26, "PBEsol": 29}, "[1 0 1]": {"r²SCAN": -40, "HSE06": -42, "PBEsol": -38}}}, "classical_rates_with_an_assumed_prefactor_of_1e13_per_s": {"at_400_°C": {"log10_of_hops_per_s": {"r²SCAN": 6.1, "HSE06": 7.7, "PBEsol": 6.1}, "factor_at_1_GPa_of_pressure": {"r²SCAN": 0.36, "HSE06": 0.35, "PBEsol": 0.47}, "range_of_the_methods_in_decades": 1.6}}}, "agreement_of_the_methods": "Each of the defect's volumes and slopes has 3 methods. Of the 13 that aren't close to zero, they agree on every sign, and their range is a median 13% of the largest size.", "series_in_r²SCAN": {"hydrostatic_pressure": {"volume_change_%": [-1.5, 0.0, 1.5], "pressure_GPa": [1.01, 0.0, -0.94], "lowest_form": {"mean_distance_from_Al_to_its_1_nearest_Zn_Å": [2.421, 2.429, 2.437]}, "saddle": {"mean_distance_from_Al_to_its_1_nearest_Se_Å": [2.324, 2.328, 2.333]}, "barrier_eV": [0.979, 0.922, 0.864]}, "biaxial_strain_on_(0 0 1)_unless_another_is_named": {"strain_%": [-2.0, -1.0, 0.0, 1.0, 2.0], "stress_GPa": [-1.73, -0.84, 0.0, 0.78, 1.52], "volume_change_per_unit_strain": 0.83, "lowest_form": {"mean_distance_from_Al_to_its_1_nearest_Zn_Å": [2.419, 2.425, 2.429, 2.434, 2.438]}, "saddle": {"plane": ["(0 0 1)", "(0 0 1)", null, "(1 0 0)", "(1 0 0)"], "mean_distance_from_Al_to_its_1_nearest_Se_Å": [2.335, 2.33, 2.328, 2.343, 2.369]}, "barrier_eV": [0.921, 0.924, 0.922, 0.857, 0.799]}, "uniaxial_stress_along_[1 1 0]_unless_another_is_named": {"strain_%": [-1.0, 0.0, 1.0], "stress_GPa": [-0.83, 0.0, 0.8], "volume_change_per_unit_strain": 0.42, "lowest_form": {"direction": ["[1 1 0]", null, "[1 -1 0]"], "mean_distance_from_Al_to_its_1_nearest_Zn_Å": [2.424, 2.429, 2.428]}, "saddle": {"direction": ["[1 -1 0]", null, "[0 1 1]"], "mean_distance_from_Al_to_its_1_nearest_Se_Å": [2.324, 2.328, 2.338]}, "barrier_eV": [0.886, 0.922, 0.845]}}, "run_times": ["r²SCAN relaxation and search for lower states of the perfect supercell, in the DFT code (256 atoms): 343 s on 32 vCPUs (Intel Xeon).", "r²SCAN relaxation and search for lower states, in the DFT code (257 atoms): 601 s on 32 vCPUs (AMD EPYC 9755).", "r²SCAN relaxations and searches for lower states under strain of the perfect supercell, in the DFT code, 6 runs (256 atoms): 743 to 1,732 s each on 32 vCPUs (AMD EPYC 9755, Intel Xeon 6975P-C).", "r²SCAN relaxations and searches for lower states under strain, in the DFT code (257 atoms): 4,057 s on 32 vCPUs (Intel Xeon 6975P-C).", "r²SCAN saddle search and search for lower states, in the DFT code (257 atoms): 3,432 s on 32 vCPUs (AMD EPYC 9755).", "r²SCAN saddle searches and searches for lower states under strain, in the DFT code (257 atoms): 9,596 s on 32 vCPUs (AMD EPYC 9755).", "HSE06 relaxation and search for lower states of the perfect supercell, in the DFT code (256 atoms): 89 s on one H100.", "HSE06 relaxation and search for lower states, in the DFT code (257 atoms): 104 s on one H100.", "HSE06 saddle search and search for lower states, in the DFT code (257 atoms): 104 s on one H100.", "PBEsol relaxation and search for lower states of the perfect supercell, in the DFT code (256 atoms): 365 s on 32 vCPUs (AMD EPYC 9755).", "PBEsol relaxation and search for lower states, in the DFT code (257 atoms): 389 s on 32 vCPUs (AMD EPYC 9755).", "PBEsol saddle search and search for lower states, in the DFT code (257 atoms): 1,595 s on 32 vCPUs (Intel Xeon 6975P-C)."]}